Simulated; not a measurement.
{"formula": "Mn2Rh3Sn", "space_group": "Cmmm", "property": "relaxed structure and formation energy", "method": {"name": "r²SCAN", "program": "dft", "known_error": "On magnetic metals in our tests, it missed measured formation enthalpies by 0.08 eV per atom and volumes by 2% on average. Its competing phases and elements may have used any of our builds. Put on one zero, their energies agreed within 0.13 meV per atom in nine of ten, but about one magnetic run in fifty ended in another state."}, "notes": ["A learned potential took the relaxation's first steps, and DFT finished it. No distortion of lower symmetry was looked for, except any that an order of spins or orbitals brings, so the crystal may be unstable against one.", "The values with spin–orbit coupling rest on a further run, with no atom moved and the spins started along c. All the others leave it out.", "The hull is built from a list of measured and predicted phases of these elements, in the same method. Most of those were relaxed by a learned potential and then loosely by DFT, which in a few left the potential's cell as it was.", "In our tests the cohesive energies of 22 transition metals missed by 0.4 eV per atom on average, and a compound carries its elements' errors in proportion.", "The states at the Fermi level are averaged over about 0.1 eV.", "A label such as Mn1 counts that element's sites, in the structure's order.", "The formation energy is relative to antiferromagnetic δ-Mn (lower in r²SCAN than its usual form), fcc Rh and grey Sn.", "Our list of phases has no other structure of this formula, so none was compared.", "r²SCAN puts grey tin, the reference for Sn, about 0.1 eV per atom too far below white tin, the metal (against the real difference in Mehl et al., arXiv:2010.07168). So a metal's formation energy can be about 0.1 eV too high for each Sn atom, as our fit to measured intermetallics also finds, with a wide scatter. That changes its energy above the hull only where elemental Sn is a competing phase.", "r²SCAN can give a metal moments that are too large, or that the real one lacks, and can choose the wrong order.", "r²SCAN's large moments on Mn made several metals' volumes over 5% too large in our tests."], "values": {"formation_energy_eV_per_atom": -0.532, "energy_above_hull_meV_per_atom": 20, "cohesive_energy_eV_per_atom": 4.87, "band_gap_eV": 0.0, "states_at_fermi_level_per_eV_per_atom": 0.2, "unenhanced_sommerfeld_coefficient_mJ_per_K2_per_mol_of_atoms": 0.47, "density_g_per_cm3": 9.98, "volume_Å3_per_atom": 14.9, "magnetic_order": "ferromagnetic", "kind_of_order_is_decided_in_this_method": true, "net_moment_μB_per_formula_unit": 9.34, "formation_energy_with_spin_orbit_eV_per_atom": -0.527, "band_gap_with_spin_orbit_eV": 0.0, "states_at_fermi_level_with_spin_orbit_per_eV_per_atom": 0.2, "dimensions_of_bonding": 3, "is_polar": false, "nearest_neighbours_Å": {"Mn–Rh": 2.65, "Rh–Sn": 2.65}, "neighbours": {"Mn1": "8 Rh (4 at 2.65 and 4 at 2.68 Å) and 6 Mn (2 at 3.09 and 4 at 3.11 Å)", "Mn2": "8 Rh (4 at 2.70 and 4 at 2.71 Å), 4 Sn at 3.05 Å and 2 Mn at 3.09 Å", "Mn3": "8 Rh (2 at 2.66 and 6 at 2.67 Å), 2 Sn at 3.09 Å and 4 Mn (2 at 3.10 and 2 at 3.11 Å)", "Rh1": "2 Sn at 2.65 Å, 6 Mn (2 at 2.65, 2 at 2.66 and 2 at 2.71 Å) and 6 Rh (1 at 2.99, 4 at 3.11 and 1 at 3.19 Å)", "Rh2": "5 Mn (3 at 2.67, 1 at 2.68 and 1 at 2.70 Å), 3 Sn (2 at 2.69 and 1 at 2.76 Å) and 6 Rh at 3.05 to 3.12 Å", "Sn": "8 Rh (2 at 2.65, 4 at 2.69 and 2 at 2.76 Å) and 4 Mn (2 at 3.05 and 2 at 3.09 Å)"}, "shortest_distances_of_other_pairs_Å": {"Sn–Sn": 3.22}, "lowest_mixture_of_other_formulas": [{"formula": "Mn3Rh4Sn", "space_group": "I4/mmm", "share_of_atoms": 0.667, "formation_energy_eV_per_atom": -0.529, "structure_is_from": "our own calculations"}, {"formula": "Rh2MnSn", "space_group": "Fm-3m", "share_of_atoms": 0.333, "formation_energy_eV_per_atom": -0.597, "structure_is_from": "the Materials Project"}], "energy_above_that_mixture_meV_per_atom": 20}, "structure": {"cell": {"a": 4.388, "b": 13.196, "c": 6.174}, "sites": [["Mn", "2a", 0, 0, 0], ["Mn", "2d", 0, 0, 0.5], ["Mn", "4i", 0, 0.3331, 0], ["Rh", "4l", 0, 0.5, 0.2418], ["Rh", "8n", 0, 0.1672, 0.2474], ["Sn", "4j", 0, 0.3394, 0.5]], "relaxed_in": "r²SCAN", "before_relaxation": {"source": "a calculated one from the Alexandria database", "space_group": "Cmmm", "cell": {"a": 4.414, "b": 13.294, "c": 6.202}, "sites": [["Mn", "2a", 0, 0, 0], ["Mn", "2d", 0, 0, 0.5], ["Mn", "4i", 0, 0.3327, 0], ["Rh", "4l", 0, 0.5, 0.2396], ["Rh", "8n", 0, 0.1664, 0.245], ["Sn", "4j", 0, 0.3395, 0.5]]}}, "notes_on_the_results": {"notes": ["Its electrons could fill whole bands, but these overlap the next by at least 1.10 eV."]}, "run_times": {"relaxation_and_ground_state": ["The learned potential PET-OMat, first guess at the structure, which DFT may not use (12 atoms): 6 s on 4 vCPUs (AMD EPYC).", "r²SCAN single point (12 atoms, 48 k-points, spin-polarised): 13 s on 4 vCPUs (AMD EPYC).", "r²SCAN single point, 26 runs (spin-polarised): from 10 s (12 atoms, 270 k-points, light settings) to 77 s (48 atoms, 96 k-points, light settings) on 16 vCPUs, summing to 11 min.", "r²SCAN relaxation, 3 runs (spin-polarised): from 16 s (12 atoms, 192 k-points, 5 steps) to 55 s (24 atoms, 96 k-points, 6 steps) on 16 vCPUs (AMD EPYC), summing to 1.8 min.", "r²SCAN single point with band energies (12 atoms, 480 k-points, bands at 204 k-points, spin-polarised): 36 s on 16 vCPUs (AMD EPYC).", "r²SCAN single point with density of states (12 atoms, 144 k-points, 1,152-point k-mesh for the density of states, spin-polarised): 19 s on 16 vCPUs (AMD EPYC).", "r²SCAN+SOC single point with density of states (12 atoms, 144 k-points, 1,152-point k-mesh for the density of states): 62 s on 16 vCPUs (AMD EPYC).", "Together these used 4.1 vCPU-hours."]}}